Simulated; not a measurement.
{"formula": "KCrP2Se2S5", "space_group": "C2", "property": "refractive index and optical absorption", "method": {"name": "r²SCAN+rVV10 by independent particles, moved to HSE06's gap, without excitons, local fields, phonons or spin–orbit coupling", "program": "dft", "known_error": "We have no test on magnets, and in our tests on 54 other crystals with direct gaps over 1.2 eV, it missed the refractive index measured below the gap by 3% on average."}, "notes": ["In a magnet one shift for all transitions is crude, and those within an ion's own shell, which colour many such crystals, are missing.", "HSE06 can open a false gap in a magnetic chalcogenide, pnictide or intermetallic compound of V, Cr, Fe, Co or Ni that is really a metal, or make a real gap far too wide: in one of our tests three times the measured one.", "The onsets share the error of HSE06's gap. In our tests on 44 magnetic insulators of 3d metals, HSE06 missed the measured gap, mostly an edge of absorption, by 0.7 eV on average, and was usually too wide.", "The remaining notes are on the crystal's structure and ground state.", "Without a U, the gap in r²SCAN+rVV10 of a compound with moments on an open d shell can be several times too narrow.", "r²SCAN+rVV10 can choose the wrong magnetic order, or give one to a crystal that really has none."], "values": {"refractive_index_at_long_wavelengths": 2.39, "electronic_permittivity": 5.69, "refractive_index_at_589_nm": 2.55, "refractive_index_at_589_nm_by_polarisation": {"nearly perpendicular to the ab plane": 2.42, "along b": 2.59, "at 5° from a": 2.64}, "birefringence_at_long_wavelengths": 0.162, "birefringence_at_589_nm": 0.221, "abbe_number": 9.2, "onset_of_direct_absorption_at_1_per_μm_eV": 2.85, "onset_above_band_gap_eV": 0.1, "onset_of_direct_absorption_at_10_per_μm_eV": 3.13, "direct_absorption_at_589_nm_per_μm": 0, "efficiency_of_an_ideal_solar_cell_0.5_μm_thick_by_direct_absorption_percent": 6.6}, "structure": {"cell": {"a": 8.67, "b": 9.684, "c": 6.372, "beta": 100.77}, "sites": [["K", "2a", 0, 0, 0], ["Cr", "2b", 0, 0.4454, 0.5], ["P", "4c", 0.2027, 0.7879, 0.5789], ["Se", "4c", 0.1894, 0.2675, 0.7024], ["S", "2b", 0, 0.9179, 0.5], ["S", "4c", 0.1532, 0.4162, 0.2241], ["S", "4c", 0.1534, 0.6164, 0.7331]], "relaxed_in": "r²SCAN+rVV10", "starting_structure": "a calculated one from the Open Quantum Materials Database"}, "ground_state": {"method": "r²SCAN+rVV10", "program": "dft", "energy_above_hull_meV_per_atom": 2, "magnetic_order": "antiferromagnetic"}, "notes_on_the_results": {"notes": ["Every transition is moved up by 0.79 eV, which makes the least direct gap 2.76 eV, as in HSE06. That is also its band gap, to within 0.02 eV.", "The transition across r²SCAN+rVV10's least direct gap is weak: its Kane energy 2|p|²/m is 0.10 eV, as a mean over polarisations. The first transition at that point whose mean Kane energy is 1 eV or more lies 1.03 eV higher.", "Some polarisation reaches 1 per μm at 2.78 eV, and at 2.97 eV all of them do, a spread of 0.19 eV. The first polarisation lies along b and the last at 19° from c, 90° apart.", "Up to 10 eV, the mean ε₂, smoothed by 0.1 eV, has peaks of 5.4 at 4.1 eV and 6.1 at 5.4 eV.", "Sunlight (AM1.5G) offers 3.5 mA/cm² above the band gap of 2.75 eV, of which a film 500 nm thick on a mirror, with no reflection at its front, absorbs 2.9. With only the radiative loss of a perfect absorber with that gap, a film's efficiency would be 6.6%."]}, "run_times": {"this_property": ["HSE06 single point with band energies (22 atoms, 20 k-points, bands at 7 k-points, spin-polarised): 96 s on 16 vCPUs (Intel Xeon).", "r²SCAN+rVV10 single point with independent-particle optics (22 atoms, 80 k-points, 40-point k-mesh for the optics, 202 bands, k·p interpolation between the k-points, spin-polarised): 3.1 min on 16 vCPUs (Intel Xeon).", "r²SCAN+rVV10 single point with independent-particle optics (22 atoms, 80 k-points, 1 k-point for the optics, 48 empty bands, spin-polarised): 87 s on 16 vCPUs (Intel Xeon).", "Together these used 99 vCPU-minutes."]}}